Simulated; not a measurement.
{"formula": "Ca3Au2Zn3", "space_group": "Cmcm", "property": "plasma frequency and Fermi velocity", "method": {"name": "r²SCAN", "program": "The DFT code and BoltzTraP2 26.3.1", "known_error": "In our tests on 28 metals, its plasma frequencies missed the measured ones by 13% in the median and were mostly too high, most of all in the magnets Fe and FeSn, at 1.7 and 2.6 times the measured."}, "notes": ["BoltzTraP2 interpolated the bands from 836 irreducible k-points. The sums over the Fermi surface are at 300 K, without spin–orbit coupling. The plasma frequency is Drude's, unscreened. All electrons are taken to have one mean free path λ, which isn't calculated. Correlations that make electrons heavier are left out."], "structure": {"cell": {"a": 4.399, "b": 10.659, "c": 15.315}, "sites": [["Ca", "4c", 0, 0.1282, 0.25], ["Ca", "8f", 0, 0.4113, 0.1053], ["Au", "8f", 0, 0.2948, 0.6041], ["Zn", "4c", 0, 0.8348, 0.25], ["Zn", "8f", 0, 0.1158, 0.0363]], "relaxed_in": "r²SCAN", "starting_structure": "a calculated one from the Alexandria database"}, "values": {"plasma_frequency_eV": 3.54, "rms_fermi_velocity_1e5_m_per_s": 4.32, "resistivity_times_mean_free_path_1e-16_ohm_m2": 18.8, "lowest_plasma_frequency_eV": 2.27, "highest_plasma_frequency_eV": 4.19, "resistivity_times_mean_free_path_along_best_axis_1e-16_ohm_m2": 13.3, "resistivity_times_mean_free_path_along_worst_axis_1e-16_ohm_m2": 40.2}, "ground_state": {"method": "r²SCAN", "program": "dft", "energy_above_hull_meV_per_atom": 27, "magnetic_order": "none"}, "notes_on_the_results": {"notes": ["The plasma frequency is 4.19 eV along a, 3.85 along c and 2.27 along b, with a root mean square of 3.54. On their own k-mesh, these sums have 0.58 states per eV and atom at the Fermi level.", "The resistivity times λ is 13.3 × 10⁻¹⁶ Ω m² along a, 16.9 along c and 40.2 along b, with a harmonic mean of 18.8."]}, "run_times": {"this_property": ["r²SCAN single point with band energies, 7 runs (16 atoms, 180 k-points): from 20 s (bands at 60 k-points) to 64 s (bands at 320 k-points) on 16 vCPUs (AMD EPYC), summing to 5.6 min.", "BoltzTraP2, band interpolation and Boltzmann transport, 4 runs (16 atoms, 10 bands): from 4 s (60 irreducible k-points) to 9 s (836 irreducible k-points) on 4 vCPUs, summing to 21 s.", "Together these used 91 vCPU-minutes."]}}